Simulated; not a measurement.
{"formula": "Sc4Rh2Ir", "space_group": "R-3m", "property": "Bader charges", "method": {"name": "r²SCAN, with Bader's analysis of the density", "program": "our DFT code", "known_error": "In our tests on over 100 crystals, our DFT code's and VASP's mean charges of an element differed by 0.01 e in the median, and by about 0.3 e at most, in perchlorates, where our DFT code's match a calculation with all the electrons."}, "notes": ["Sites are numbered by element in the order of the structure's list, and are given only where an element's atoms differ by 0.05 e or more.", "A Bader charge is not an oxidation state: in a salt it's usually smaller, and in an alloy it also counts how the atoms share the space.", "Our own script averages the atoms' charges, and gives any maximum of the density on a bond between two like atoms of a non-metal or metalloid to those atoms.", "Electrons between the atoms, as in an electride, count as an atom's unless the density has a maximum there.", "The values leave out spin–orbit coupling."], "values": {"mean_charges_e": {"Sc": 1.51, "Rh": -2.07, "Ir": -1.9}, "charges_of_unlike_sites_e": {"Sc1": 1.48, "Sc2": 1.54}, "mean_basin_volumes_Å3": {"Sc": 11.4, "Rh": 29.8, "Ir": 24.9}}, "structure": {"cell": {"a": 4.515, "c": 22.156}, "sites": [["Sc", "6c", 0, 0, 0.126], ["Sc", "6c", 0, 0, 0.3771], ["Rh", "6c", 0, 0, 0.2516], ["Ir", "3a", 0, 0, 0]], "relaxed_in": "r²SCAN", "starting_structure": "a calculated one from the Alexandria database"}, "ground_state": {"method": "r²SCAN", "program": "our DFT code", "energy_above_hull_meV_per_atom": 78, "magnetic_order": "none"}, "run_times": {"this_property": ["Our DFT code, r²SCAN single point with Bader charges (7 atoms, 864 k-points): 20 s on 4 vCPUs (AMD EPYC)."]}}